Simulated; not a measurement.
{"formula": "HfO2", "space_group": "Pbca", "property": "infrared spectrum", "method": {"name": "r²SCAN, from the harmonic vibrations at Γ and the Born charges", "program": "dft", "known_error": "In our tests of r²SCAN on 200 measured infrared and Raman lines of 41 crystals, half of the frequencies were within 1.6% and nine in ten within 7%, soft ones worst, but no intensity was compared with a measurement."}, "notes": ["By symmetry, the optical modes are 9Ag + 9B1g + 9B2g + 9B3g, seen in Raman spectra alone; 8B1u + 8B2u + 8B3u, seen in infrared spectra alone; and 9Au, seen in neither.", "Only a few kinds of bond are examined in naming a mode's motion, so it may also stretch others.", "The lines are at their harmonic, transverse frequencies. Stability away from Γ wasn't calculated. Intensities are areas, averaged over directions and for a mole of the formula as it's written. A relative one has the largest as 100, and is null where symmetry forbids the line. Brackets give the direction of the field that is absorbed. Only the main shares of the kinetic energy are given.", "The values leave out spin–orbit coupling.", "The remaining notes are on the crystal's structure and ground state.", "A crystal with this formula and space group has been made, but this one began from another, predicted structure, and needn't have the same arrangement of atoms.", "The gap in r²SCAN is typically 20 to 30% too narrow, by our tests."], "caution": "Some of these results are doubtful; see the notes after them.", "structure": {"cell": {"a": 5.162, "b": 5.293, "c": 10.143}, "sites": [["Hf", "8c", 0.041, 0.1575, 0.138], ["O", "8c", 0.1716, 0.6642, 0.5329], ["O", "8c", 0.2471, 0.5878, 0.7761]], "relaxed_in": "r²SCAN", "starting_structure": "a calculated one from the Materials Project"}, "values": {"infrared_active_lines": 24, "strongest_line_cm-1": 360, "its_intensity_km_per_mol": 682, "total_intensity_km_per_mol": 3131, "highest_polar_longitudinal_frequency_cm-1": 797, "lines": [{"frequency_cm-1": 81, "symmetry": "Ag", "relative_intensity": null, "raman_active": true, "kinetic_energy": "Hf 88%"}, {"frequency_cm-1": 102, "symmetry": "B1g", "relative_intensity": null, "raman_active": true, "kinetic_energy": "Hf 94%"}, {"frequency_cm-1": 104, "symmetry": "B1u (∥ c)", "relative_intensity": 0, "raman_active": false, "kinetic_energy": "Hf 88%"}, {"frequency_cm-1": 109, "symmetry": "Au", "relative_intensity": null, "raman_active": false, "kinetic_energy": "Hf 91%"}, {"frequency_cm-1": 112, "symmetry": "B3g", "relative_intensity": null, "raman_active": true, "kinetic_energy": "O 79%, Hf 21%"}, {"frequency_cm-1": 118, "symmetry": "Ag", "relative_intensity": null, "raman_active": true, "kinetic_energy": "O 97%"}, {"frequency_cm-1": 121, "symmetry": "Au", "relative_intensity": null, "raman_active": false, "kinetic_energy": "Hf 98%"}, {"frequency_cm-1": 125, "symmetry": "B2g", "relative_intensity": null, "raman_active": true, "kinetic_energy": "Hf 99%"}, {"frequency_cm-1": 131, "symmetry": "Ag", "relative_intensity": null, "raman_active": true, "kinetic_energy": "Hf 98%"}, {"frequency_cm-1": 135, "symmetry": "B3u (∥ a)", "relative_intensity": 0, "raman_active": false, "kinetic_energy": "Hf 99%"}, {"frequency_cm-1": 137, "symmetry": "B3g", "relative_intensity": null, "raman_active": true, "kinetic_energy": "Hf 78%, O 22%"}, {"frequency_cm-1": 141, "symmetry": "B2g", "relative_intensity": null, "raman_active": true, "kinetic_energy": "Hf 99%"}, {"frequency_cm-1": 150, "symmetry": "B1g", "relative_intensity": null, "raman_active": true, "kinetic_energy": "Hf 96%"}, {"frequency_cm-1": 167, "symmetry": "B2u (∥ b)", "relative_intensity": 0, "raman_active": false, "kinetic_energy": "Hf 92%"}, {"frequency_cm-1": 187, "symmetry": "Au", "relative_intensity": null, "raman_active": false, "kinetic_energy": "Hf 99%"}, {"frequency_cm-1": 192, "symmetry": "B2u (∥ b)", "relative_intensity": 0, "raman_active": false, "kinetic_energy": "Hf 95%"}, {"frequency_cm-1": 200, "symmetry": "B2g", "relative_intensity": null, "raman_active": true, "kinetic_energy": "Hf 100%"}, {"frequency_cm-1": 207, "symmetry": "B3g", "relative_intensity": null, "raman_active": true, "kinetic_energy": "Hf 91%"}, {"frequency_cm-1": 214, "symmetry": "B3g", "relative_intensity": null, "raman_active": true, "kinetic_energy": "Hf 98%"}, {"frequency_cm-1": 222, "symmetry": "B1u (∥ c)", "relative_intensity": 8, "raman_active": false, "kinetic_energy": "O 87%"}, {"frequency_cm-1": 239, "symmetry": "B3u (∥ a)", "relative_intensity": 0, "raman_active": false, "kinetic_energy": "Hf 91%"}, {"frequency_cm-1": 244, "symmetry": "B2u (∥ b)", "relative_intensity": 9, "raman_active": false, "kinetic_energy": "O 95%"}, {"frequency_cm-1": 244, "symmetry": "B1g", "relative_intensity": null, "raman_active": true, "kinetic_energy": "Hf 97%"}, {"frequency_cm-1": 248, "symmetry": "Au", "relative_intensity": null, "raman_active": false, "kinetic_energy": "O 92%"}, {"frequency_cm-1": 259, "symmetry": "B1u (∥ c)", "relative_intensity": 3, "raman_active": false, "kinetic_energy": "Hf 95%"}, {"frequency_cm-1": 260, "symmetry": "Ag", "relative_intensity": null, "raman_active": true, "kinetic_energy": "Hf 90%"}, {"frequency_cm-1": 269, "symmetry": "B3u (∥ a)", "relative_intensity": 26, "raman_active": false, "kinetic_energy": "O 88%"}, {"frequency_cm-1": 272, "symmetry": "Ag", "relative_intensity": null, "raman_active": true, "kinetic_energy": "O 88%", "motion": "stretches Hf–O"}, {"frequency_cm-1": 291, "symmetry": "B1u (∥ c)", "relative_intensity": 95, "raman_active": false, "kinetic_energy": "O 89%", "motion": "stretches Hf–O"}, {"frequency_cm-1": 293, "symmetry": "B1g", "relative_intensity": null, "raman_active": true, "kinetic_energy": "O 92%"}, {"frequency_cm-1": 298, "symmetry": "B2u (∥ b)", "relative_intensity": 10, "raman_active": false, "kinetic_energy": "O 95%"}, {"frequency_cm-1": 308, "symmetry": "B3u (∥ a)", "relative_intensity": 51, "raman_active": false, "kinetic_energy": "O 93%", "motion": "stretches Hf–O"}, {"frequency_cm-1": 308, "symmetry": "B3g", "relative_intensity": null, "raman_active": true, "kinetic_energy": "O 98%", "motion": "stretches Hf–O"}, {"frequency_cm-1": 336, "symmetry": "B2g", "relative_intensity": null, "raman_active": true, "kinetic_energy": "O 99%"}, {"frequency_cm-1": 347, "symmetry": "B1u (∥ c)", "relative_intensity": 21, "raman_active": false, "kinetic_energy": "O 94%", "motion": "stretches Hf–O"}, {"frequency_cm-1": 347, "symmetry": "B1g", "relative_intensity": null, "raman_active": true, "kinetic_energy": "O 97%"}, {"frequency_cm-1": 360, "symmetry": "B2u (∥ b)", "relative_intensity": 100, "raman_active": false, "kinetic_energy": "O 90%", "motion": "stretches Hf–O"}, {"frequency_cm-1": 366, "symmetry": "Ag", "relative_intensity": null, "raman_active": true, "kinetic_energy": "O 93%", "motion": "stretches Hf–O"}, {"frequency_cm-1": 375, "symmetry": "B3u (∥ a)", "relative_intensity": 47, "raman_active": false, "kinetic_energy": "O 96%", "motion": "stretches Hf–O"}, {"frequency_cm-1": 392, "symmetry": "B2g", "relative_intensity": null, "raman_active": true, "kinetic_energy": "O 100%"}, {"frequency_cm-1": 394, "symmetry": "Ag", "relative_intensity": null, "raman_active": true, "kinetic_energy": "O 99%", "motion": "stretches Hf–O"}, {"frequency_cm-1": 394, "symmetry": "Au", "relative_intensity": null, "raman_active": false, "kinetic_energy": "O 99%", "motion": "stretches Hf–O"}, {"frequency_cm-1": 426, "symmetry": "B1g", "relative_intensity": null, "raman_active": true, "kinetic_energy": "O 99%", "motion": "stretches Hf–O"}, {"frequency_cm-1": 446, "symmetry": "B2u (∥ b)", "relative_intensity": 2, "raman_active": false, "kinetic_energy": "O 98%", "motion": "stretches Hf–O"}, {"frequency_cm-1": 473, "symmetry": "B2u (∥ b)", "relative_intensity": 9, "raman_active": false, "kinetic_energy": "O 99%", "motion": "stretches Hf–O"}, {"frequency_cm-1": 475, "symmetry": "B3g", "relative_intensity": null, "raman_active": true, "kinetic_energy": "O 98%", "motion": "stretches Hf–O"}, {"frequency_cm-1": 504, "symmetry": "B1u (∥ c)", "relative_intensity": 18, "raman_active": false, "kinetic_energy": "O 98%", "motion": "stretches Hf–O"}, {"frequency_cm-1": 509, "symmetry": "Ag", "relative_intensity": null, "raman_active": true, "kinetic_energy": "O 100%", "motion": "stretches Hf–O"}, {"frequency_cm-1": 510, "symmetry": "B3u (∥ a)", "relative_intensity": 24, "raman_active": false, "kinetic_energy": "O 99%", "motion": "stretches Hf–O"}, {"frequency_cm-1": 515, "symmetry": "Au", "relative_intensity": null, "raman_active": false, "kinetic_energy": "O 99%", "motion": "stretches Hf–O"}, {"frequency_cm-1": 533, "symmetry": "B1g", "relative_intensity": null, "raman_active": true, "kinetic_energy": "O 100%", "motion": "stretches Hf–O"}, {"frequency_cm-1": 534, "symmetry": "B2g", "relative_intensity": null, "raman_active": true, "kinetic_energy": "O 100%", "motion": "stretches Hf–O"}, {"frequency_cm-1": 540, "symmetry": "Au", "relative_intensity": null, "raman_active": false, "kinetic_energy": "O 99%", "motion": "stretches Hf–O"}, {"frequency_cm-1": 543, "symmetry": "B2g", "relative_intensity": null, "raman_active": true, "kinetic_energy": "O 100%", "motion": "stretches Hf–O"}, {"frequency_cm-1": 558, "symmetry": "B3g", "relative_intensity": null, "raman_active": true, "kinetic_energy": "O 99%", "motion": "stretches Hf–O"}, {"frequency_cm-1": 566, "symmetry": "B1u (∥ c)", "relative_intensity": 1, "raman_active": false, "kinetic_energy": "O 100%", "motion": "stretches Hf–O"}, {"frequency_cm-1": 579, "symmetry": "B1g", "relative_intensity": null, "raman_active": true, "kinetic_energy": "O 100%", "motion": "stretches Hf–O"}, {"frequency_cm-1": 585, "symmetry": "Au", "relative_intensity": null, "raman_active": false, "kinetic_energy": "O 99%", "motion": "stretches Hf–O"}, {"frequency_cm-1": 602, "symmetry": "B3g", "relative_intensity": null, "raman_active": true, "kinetic_energy": "O 93%", "motion": "stretches Hf–O"}, {"frequency_cm-1": 603, "symmetry": "B3u (∥ a)", "relative_intensity": 14, "raman_active": false, "kinetic_energy": "O 99%", "motion": "stretches Hf–O"}, {"frequency_cm-1": 620, "symmetry": "B2g", "relative_intensity": null, "raman_active": true, "kinetic_energy": "O 100%", "motion": "stretches Hf–O"}, {"frequency_cm-1": 649, "symmetry": "Ag", "relative_intensity": null, "raman_active": true, "kinetic_energy": "O 99%", "motion": "stretches Hf–O"}, {"frequency_cm-1": 659, "symmetry": "B3g", "relative_intensity": null, "raman_active": true, "kinetic_energy": "O 99%", "motion": "stretches Hf–O"}, {"frequency_cm-1": 663, "symmetry": "B3u (∥ a)", "relative_intensity": 0, "raman_active": false, "kinetic_energy": "O 99%", "motion": "stretches Hf–O"}, {"frequency_cm-1": 668, "symmetry": "Au", "relative_intensity": null, "raman_active": false, "kinetic_energy": "O 100%", "motion": "stretches Hf–O"}, {"frequency_cm-1": 731, "symmetry": "B1u (∥ c)", "relative_intensity": 18, "raman_active": false, "kinetic_energy": "O 99%", "motion": "stretches Hf–O"}, {"frequency_cm-1": 768, "symmetry": "B2g", "relative_intensity": null, "raman_active": true, "kinetic_energy": "O 100%", "motion": "stretches Hf–O"}, {"frequency_cm-1": 780, "symmetry": "B1g", "relative_intensity": null, "raman_active": true, "kinetic_energy": "O 100%", "motion": "stretches Hf–O"}, {"frequency_cm-1": 792, "symmetry": "B2u (∥ b)", "relative_intensity": 2, "raman_active": false, "kinetic_energy": "O 95%", "motion": "stretches Hf–O"}]}, "ground_state": {"method": "r²SCAN", "program": "dft", "energy_above_hull_meV_per_atom": 10, "magnetic_order": "none"}, "notes_on_the_results": {"notes": ["The second strongest line, at 291 cm⁻¹, is 95% as strong as the strongest, so a small error could make them change places.", "The Born charges, as means over directions and each element's atoms, are 5.17 for Hf and −2.58 for O. A line's dipole needn't follow from the mean Born charges, since their principal values run from −3.96 to −1.21 for O.", "The remaining notes are on the crystal's structure and ground state.", "The crystal lies 10 meV per atom above another structure of this formula, a measured one (COD 1528988) in space group P2_1/c."]}, "run_times": {"this_property": ["r²SCAN DFPT Γ-point phonons, permittivity and Born charges with their ground state (24 atoms, 36 k-points, further k-points of its own for the field's response): 1.9 min on 16 vCPUs (AMD EPYC)."]}}